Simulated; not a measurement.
{"formula": "NaClF4", "space_group": "I-4m2", "property": "band gap", "method": {"name": "HSE06, without phonons or spin–orbit coupling, but for the values that name the coupling", "program": "dft"}, "notes": ["HSE06's band edges were sought on its k-mesh, at points where the ground state's bands lie at or near their edges, and where its own levels pointed to a narrower gap. So a place that symmetry doesn't fix is usually taken from those bands, and is only rough.", "Coordinates of k are in the reciprocal axes of the conventional cell."], "caution": "The crystal's structure or ground state is in some doubt; see the notes after the results.", "values": {"band_gap_eV": 5.59, "gap_type": "indirect", "valence_top_at": "zone-boundary point k = (0.5, 0.5, 0)", "conduction_bottom_at": "near k = (0.6, 0, 0)", "least_direct_gap_eV": 5.64, "least_direct_gap_at": "near k = (0.57, 0, 0)", "band_gap_with_spin_orbit_eV": 5.59}, "structure": {"cell": {"a": 5.604, "c": 5.701}, "sites": [["Na", "2a", 0, 0, 0], ["Cl", "2c", 0, 0.5, 0.25], ["F", "8h", 0.229, 0.729, 0.25]], "relaxed_in": "r²SCAN", "starting_structure": "a calculated one from the Alexandria database"}, "ground_state": {"method": "r²SCAN", "program": "dft", "energy_above_hull_meV_per_atom": 45, "band_gap_eV": 4.08, "magnetic_order": "none"}, "notes_on_the_results": {"notes": ["Spin–orbit coupling doesn't change the gap in r²SCAN on this structure, and so is taken not to change HSE06's.", "The remaining notes are on the crystal's structure and ground state.", "The crystal lies 45 meV per atom above another structure of this formula, one built by analogy with a form of NaBrF₄, in space group I4/mcm."], "on_the_method": {"known_error": "In our tests on ten ionic halides to which it gave 4 to 6 eV, HSE06 was 1.1 to 2.6 eV narrower than the measured band gap."}}, "run_times": {"this_property": ["HSE06 single point with band energies (6 atoms, 4×4×4 k-mesh, bands at 2 k-points): 10 s on 16 vCPUs (Intel Xeon).", "r²SCAN+SOC single point with band energies (6 atoms, 5×5×5 k-mesh, with a search for the band edges over many further k-points): 8 s on 16 vCPUs (Intel Xeon).", "Together these used 4.8 vCPU-minutes.", "Of these, the runs added for a study of the band edges with spin–orbit coupling (methods run: r²SCAN+SOC) used 2.1 vCPU-minutes.", "A calculation may also rest on runs that weren't added for it."]}}